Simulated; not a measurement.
{"series": "Hf0.5Zr0.5O2 with 2 X on cation sites, in a cell of 32 formula units, stress-free", "what_changes": "the element X", "about": "These values are gathered from the members' own records, and the series may have further members that aren't given here. A pair of members is compared in the methods that have both. The methods disagree on it if two put it in opposite orders, each by more than any stated margin, and it's otherwise too close to tell if one is within that margin. Signs are counted likewise. A percentage is null where the mean size is within the margin. Agreement between methods doesn't show that they're right.", "quantities": [{"quantity": "the monoclinic (P2₁/c) phase's energy over the polar phase's, in meV per formula unit"}, {"quantity": "the tetragonal (P4₂/nmc) phase's energy over the polar phase's, in meV per formula unit"}, {"quantity": "the polar phase's gap, in eV", "methods_and_checks": ["DFT, from structures that the learned potential PET-MAD proposed. Each semilocal functional has its own relaxations, and any other method is a single point on those of r²SCAN+rVV10. The gap counts a defect's level. The nearest checks against measurements follow. The HSE06 gap, against a film of Hf0.5Zr0.5O2: 6% too high on 1 value (mark 10%). This met our marks."], "agreement": {"margin": 0.03, "all methods": {"on_each_pair's_order": {"agree": 19, "disagree": 1, "too_close_to_tell": 1}}}}, {"quantity": "the barrier to uniform reversal by the tetragonal structure, in meV per formula unit"}, {"quantity": "the barrier to uniform reversal across the cation planes, in meV per formula unit"}, {"quantity": "the barrier on the lowest free path found, in meV per formula unit"}, {"quantity": "the polarisation that reverses by the tetragonal structure, in μC/cm²", "methods_and_checks": ["DFT, from structures that the learned potential PET-MAD proposed. Each semilocal functional has its own relaxations, and any other method is a single point on those of r²SCAN+rVV10. The nearest checks against measurements follow, for r²SCAN+rVV10. The polarisation by the tetragonal route, against spontaneous ones inferred from Y-doped HfO2 films: 12% off on 3 values (mark 20%). This met our marks. That polarisation, against √3 times the remanent one of (111) HfO2 films with Ce, Y or Zr: 2.1 times as large on 5 values (mark 20%); the changes are 46% off; 2 of 2 go the right way. This missed our marks. A remanent value counts only the part of a film that is polar and switches."], "agreement": {"margin": 0.3, "all methods": {"on_each_pair's_order": {"agree": 19, "disagree": 0, "too_close_to_tell": 2}}}}, {"quantity": "the polarisation that reverses across the cation planes, in μC/cm²", "methods_and_checks": ["DFT, from structures that the learned potential PET-MAD proposed. Each semilocal functional has its own relaxations, and any other method is a single point on those of r²SCAN+rVV10. The nearest checks against measurements follow, for r²SCAN+rVV10. The polarisation by the tetragonal route, against spontaneous ones inferred from Y-doped HfO2 films: 12% off on 3 values (mark 20%). This met our marks. That polarisation, against √3 times the remanent one of (111) HfO2 films with Ce, Y or Zr: 2.1 times as large on 5 values (mark 20%); the changes are 46% off; 2 of 2 go the right way. This missed our marks. A remanent value counts only the part of a film that is polar and switches."]}]}